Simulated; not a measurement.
{"film": "amorphous In–Ga–Zn oxide (In:Ga:Zn = 2:1:3)", "defect": "one H in an oxygen vacancy", "series": "Single H atoms in oxygen vacancies in amorphous In–Ga–Zn oxide (In:Ga:Zn = 2:1:3), from site to site", "method": "Plane-wave PAW DFT in our DFT code, at the one k-point (¼, ¼, ¼) and at the film's own fixed lattice. r²SCAN found the structures, with the middle of a smooth cutoff at 330 eV in the searches and then at 540 eV. HSE06, DD-PBE0 and HISS are single points at those structures, at 510 eV. DD-PBE0 has 1/ε∞ = 0.26 of exact exchange, by the film's calculated ε∞, and HISS is a double range-separated hybrid. An even number of electrons was relaxed without spin, and then tested for a lower magnetic state in r²SCAN, but in the hybrids only at saddles with a narrow gap. \"HSE06, relaxed\" is no single point, but has each structure converged again in HSE06. At each charge DFT relaxed starting structures about the site, and for a full shell that stayed there a learned potential proposed more. The lowest form at the site was taken, which needn't be the lowest in the cell. Where hops were searched, it then settled, step by step, into any lower minimum that it reaches with its electrons kept, either over less than 0.2 eV or, if that minimum is no hop away, by a way no higher than its lowest hop. Values are for the settled form unless they say otherwise. Only forms with the H on metal were searched, and a hydroxyl beside trapped electrons may lie lower. Further electrons count as the defect's if a metal within 4.2 Å of the H has a good share of them, so their trap may be a new bond beside it. Some starts at −1 moved metals or an O by 1 to 3 Å to make room for one, and how fast such a form arises is unknown. The learned potential followed up only the first round of those starts, and only where that gave a new or lower form. A formation energy has the Fermi level at the conduction edge, counts O from ½O₂ and H from ½H₂ at rest, and has Kumagai and Oba's correction for a charge's images. A level (q/q′) is the Fermi level at which those charges tie. Levels are counted from the same method's conduction edge in the perfect cell, with its atoms at rest, so a negative one is in the gap and a positive one in the band. That edge is at Γ, from a 2×2×2 mesh. Electrons that spread over more than a quarter of the atoms are the band's, and give no value. Atoms' shares and charges, lengths and harmonic wavenumbers are r²SCAN's. A free energy adds the ideal gas and three modes for each atom that comes or goes, and no other change in the film's vibrations or edges. To see whether the glass itself had relaxed, each full shell's form was undone, with any missing O put back in the best of up to 25 holes. A form one hop away wasn't, and may include such a gain. It's the end of one of the lowest few hops, and others may end lower. In, Ga and Zn count as bonded to O within 2.65, 2.35 and 2.5 Å, and to H within 2.45, 2.2 and 2.25. A bond to O is broken or made if it passes that by 0.15 Å on both sides. Coordinates are in Å from the O, the vacant site, the H or the middle of two H.", "film's_making": "The film is modelled by 7 cubic, periodic and stoichiometric cells of 162 atoms, with no surface and no hydrogen of their own. A learned potential cooled each from a melt, at 10 K/ps from 1,900 to 700 K, at no pressure. 3 more of this film's cells were dropped for beginning to crystallise. r²SCAN relaxed the cells to zero pressure, though a cube keeps a shear stress of about 1 GPa, and aged them: it put a vacancy (neutral, and +2) or a proton at each O, or a hydride beside each metal atom, relaxed, undid that and relaxed again, and kept any form that was over 0.04 eV lower with no O–O or metal–metal bond. A wider search can still find lower ones. A sputtered or ALD film isn't made so, and its structure may differ.", "known_errors": "At 34 sites r²SCAN's search was repeated with twice the effort and another seed. Of their 60 forms, 49 kept their energy within 0.05 eV. Seven came out lower, by up to 0.4 eV (about 30% of r²SCAN's gap), and four higher, by up to 0.75. Forms in five compositions were relaxed again in cells eight times as large, in r²SCAN at the lower cutoff and with no new search. Some bare vacancies then gave their electrons to the band, and fell by 0.4 to 1.5 eV (30% of r²SCAN's gap or more), so the small cell can hold forms that a film wouldn't. They were all three neutral ones whose filled level lay within 0.3 eV of the conduction edge, three of 13 from there to 0.7, and seven of nine at +1 within 0.6, but none of 13 deeper forms. With electrons kept at the defect, 39 levels moved by 0.05 eV (root mean square; 4% of that gap), and 81 formation energies by 0.06, but 20 others, in which more than five atoms move over 0.5 Å, by 0.18 (15%). At the same structures, 16 r²SCAN levels differed in VASP by 0.04 eV, and 40 formation energies by 0.07 (root mean squares; 3 and 5% of the gap). From each method's conduction edge, 29 levels lay on average 0.57 eV higher in r²SCAN than in the RPA with G₀W₀'s edge, and 0.40 higher in HSE06 (19 and 14% of G₀W₀'s gap). DD-PBE0's and HISS's differed from the RPA's by 2 and 5% of it (root mean squares), though their gaps are 17% wider. Those tests were made before starts that rearrange the film were added at −1. With about twice the starts, that form's energy then stayed within 0.05 eV at 11 of 16 sites, fell at two, by up to 0.7 eV (about half of r²SCAN's gap), and rose at three, by up to 0.5. In cells eight times as large, 20 forms with two electrons trapped beside one H were relaxed again too. Five of the nine whose filled level lay over r²SCAN's conduction edge or within 0.3 eV of it gave them to the band, but none of 11 deeper ones. With their electrons kept, their levels moved by 0.05 eV (root mean square; 3% of r²SCAN's gap). ", "lab_check": "We found no measured thermodynamic level or formation energy of this defect in an amorphous film, so those and their trends with composition are unchecked. In crystalline ZnO, r²SCAN makes H on an O site a shallow donor, as is observed. Five of hydrogen's harmonic wavenumbers in crystalline ZnO and In₂O₃ were 5.3% from measured ones in r²SCAN (root mean square, with the stretches' anharmonicity taken out), which just misses our bar of 5%. This defect's two were 8% low and 5% high. HSE06's gap of amorphous InGaZnO₄ is 21% under measured ones, and DD-PBE0's and HISS's are 8 to 9% over.", "cell": {"atoms": "In24 Ga12 Zn36 O90", "side_Å": 12.56, "film's_density_g/cm³": 6.06}, "site": "cell 6, site 136 (InZn3), an O that was chosen at random, apart from its cell's others", "that_O_in_the_perfect_film": {"its_metals_(and_how_many_O_each_has)": "Zn at 1.98 Å (4 O), Zn at 2.00 Å (5 O), Zn at 2.05 Å (5 O), In at 2.14 Å (6 O)", "Bader_charge_e": -1.28, "electron's_potential_energy_over_the_mean_at_O_eV": 0.01, "atoms_within_3.5_Å_xyz": "O 0.00 0.00 0.00; Zn -1.10 1.64 0.01; Zn -0.82 -1.81 -0.23; Zn 0.49 0.18 -1.99; In 1.52 0.09 1.50; O -0.95 -1.30 -2.34; O 0.29 1.61 2.44; O 2.37 -0.63 -1.75; O 2.10 -1.90 1.25; Zn 2.10 -2.29 -0.64; O 1.41 1.99 -2.06; O -1.64 1.95 -1.94; O -2.79 1.41 0.91; O -0.05 -1.02 3.10; O 0.43 -3.20 -0.94; Zn -3.44 -0.33 0.42; O 3.20 1.18 0.76"}, "cell's_gap_eV": {"r²SCAN": 1.0, "HSE06": 2.11, "DD-PBE0": 2.89, "HISS": 3.0, "HSE06, relaxed": 2.18}, "calculated_static_permittivity_in_the_correction": 14.4, "charges": [{"charge": "+1", "starting_structures": "28", "hydrogen_is": "H on metal", "hydrogen": [{"nearest_O_Å": 2.392, "its_metals": "In at 1.80 Å (4 O), Zn at 2.02 Å (4 O), Zn at 2.21 Å (4 O)", "Bader_charge_e": -0.42}], "has_settled_at_another_O_site": {"its_metals_(and_how_many_O_each_has)": "Zn at 2.09 Å (5 O), Zn at 2.17 Å (5 O), In at 2.21 Å (6 O), In at 2.25 Å (6 O), In at 2.38 Å (6 O)", "Bader_charge_e": -1.3, "electron's_potential_energy_over_the_mean_at_O_eV": 0.43}, "from_the_chosen_site_Å": 1.17, "film's_change": {"furthest_move": "O by 1.59 Å", "move_over_0.5_Å": "2 O", "bonds_broken": "3 In–O and 3 Zn–O", "bonds_made": "1 In–O and 4 Zn–O"}, "atoms_within_3.5_Å_xyz": "H 0.00 0.00 0.00; In 0.87 -0.58 1.47; Zn -0.13 -0.32 -1.99; Zn -2.06 0.78 -0.27; O -1.76 -0.99 -1.28; O -0.52 0.80 2.46; O 0.86 1.35 -2.18; O 2.66 0.40 0.75; O 1.58 -1.38 -1.87; In 2.59 0.56 -1.32; O -1.42 2.67 0.17; O 1.19 -2.62 1.10; Zn -1.87 -2.63 -0.32; Zn 1.13 -3.03 -0.79; Ga -0.59 2.64 2.15", "H's_wavenumbers_cm⁻¹": [1550, 670, 600], "formation_energy_eV": {"r²SCAN": 3.33, "HSE06": 3.23, "DD-PBE0": 3.57, "HISS": 3.69, "HSE06, relaxed": 3.24}, "of_which_the_images'_correction_in_r²SCAN_eV": 0.07, "formation_energy_at_the_chosen_site,_before_it_settles_eV": {"r²SCAN": 3.39, "HSE06": 3.41, "DD-PBE0": 3.76, "HISS": 4.05, "HSE06, relaxed": 3.43}, "to_add_for_a_free_energy_eV": {"for its O, against 0.2 bar of O₂": {"100 °C": -0.39}, "for its H, against 0.05 bar of H₂": {"100 °C": 0.29}, "note": "Those two gases can't be in equilibrium together. In H₂, water sets a far lower potential for O, which wasn't calculated."}}, {"charge": "0", "starting_structures": "5, of which 3 gave electrons to the conduction band", "hydrogen_is": "H on metal", "hydrogen": [{"nearest_O_Å": 2.741, "its_metals": "Zn at 1.75 Å (3 O), In at 2.11 Å (5 O), Zn at 2.20 Å (4 O)", "Bader_charge_e": -0.49}], "trapped_electrons": {"of_the_highest_filled_level": "Ga with 3 O has 25% (and gains 0.45 e), Zn with 3 O has 14% (and gains 0.17 e)", "closest_of_those_metals": "Ga–Zn at 2.86 Å, against 4.42 in the perfect film"}, "from_the_chosen_site_Å": 0.38, "film's_change": {"furthest_move": "Ga by 0.92 Å", "move_over_0.5_Å": "1 Ga, 1 O and 1 Zn", "bonds_broken": "1 Ga–O and 1 Zn–O", "bonds_made": "1 Ga–O"}, "trapped_electrons'_Kohn–Sham_level_eV": {"r²SCAN": -0.07, "HSE06": -0.62, "DD-PBE0": -1.35, "HISS": -1.21, "HSE06, relaxed": -0.68}, "formation_energy_eV": {"r²SCAN": 5.71, "HSE06": 5.67, "DD-PBE0": 5.7, "HISS": 6.14, "HSE06, relaxed": 5.66}}, {"charge": "−1", "starting_structures": "78, of which 54 gave electrons to the conduction band, 2 trapped their charge elsewhere in the film and 3 went to another place or bonding", "hydrogen_is": "H on metal", "hydrogen": [{"nearest_O_Å": 2.499, "its_metals": "Zn at 1.65 Å (4 O), Zn at 1.68 Å (3 O)", "Bader_charge_e": -0.45}], "trapped_electrons": {"of_the_highest_filled_level": "In with 3 O has 19% (and gains 0.79 e), Zn with 3 O has 9% (and gains 0.23 e), Zn with 4 O has 8% (and gains 0.19 e)", "closest_of_those_metals": "Zn–Zn at 2.78 Å, against 2.94 in the perfect film"}, "from_the_chosen_site_Å": 1.81, "film's_change": {"furthest_move": "Zn by 0.65 Å", "move_over_0.5_Å": "1 Zn and 1 In", "bonds_broken": "2 In–O and 1 Zn–O"}, "atoms_within_3.5_Å_xyz": "H 0.00 0.00 0.00; Zn 0.35 -1.15 -1.14; Zn -1.66 0.26 -0.07; O 1.22 -0.27 2.16; O -1.72 -1.51 -1.23; O -1.39 2.21 -0.07; Zn 0.31 2.44 -0.98; O 0.19 -2.62 0.42; In 2.56 1.02 0.01; Ga 0.47 -1.99 2.13; O 0.46 -0.43 -3.13; O -2.96 0.15 1.37; O 1.64 2.39 1.51; Ga 0.91 1.37 2.91; O 1.73 -2.39 -1.80", "H's_wavenumbers_cm⁻¹": [1462, 1285, 601], "trapped_electrons'_Kohn–Sham_level_eV": {"r²SCAN": -0.07, "HSE06": -0.69, "DD-PBE0": -1.42, "HISS": -1.22, "HSE06, relaxed": -0.72}, "formation_energy_eV": {"r²SCAN": 5.35, "HSE06": 4.93, "DD-PBE0": 4.61, "HISS": 4.91, "HSE06, relaxed": 4.89}, "of_which_the_images'_correction_in_r²SCAN_eV": 0.09, "to_add_for_a_free_energy_eV": {"for its O, against 0.2 bar of O₂": {"100 °C": -0.39}, "for its H, against 0.05 bar of H₂": {"100 °C": 0.32}, "note": "Those two gases can't be in equilibrium together. In H₂, water sets a far lower potential for O, which wasn't calculated."}}], "level_(+1/−1)_from_the_conduction_edge_eV": {"r²SCAN": 1.01, "HSE06": 0.85, "DD-PBE0": 0.52, "HISS": 0.61, "HSE06, relaxed": 0.83}, "stable_charge_at_the_conduction_edge,_before_any_hop": {"r²SCAN": "+1", "HSE06": "+1", "DD-PBE0": "+1", "HISS": "+1", "HSE06, relaxed": "+1"}, "those_methods_agree_on_it": true, "formation_energy_of_this_site's_vacancy_with_no_H,_before_any_settling_elsewhere,_by_charge_eV": {"+2": {"r²SCAN": 3.96, "HSE06": 4.15, "DD-PBE0": 4.85, "HISS": 5.19, "HSE06, relaxed": 4.17}, "0": {"r²SCAN": 4.15, "HSE06": 3.91, "DD-PBE0": 3.95, "HISS": 4.35, "HSE06, relaxed": 3.91}}, "energy_of_filling_it_from_H₂,_for_each_H,_with_electrons_at_the_conduction_edge_eV": {"from charge 0 to +1": {"r²SCAN": -0.76, "HSE06": -0.5, "DD-PBE0": -0.18, "HISS": -0.29, "HSE06, relaxed": -0.48}, "from charge +2 to +1": {"r²SCAN": -0.58, "HSE06": -0.74, "DD-PBE0": -1.09, "HISS": -1.14, "HSE06, relaxed": -0.74}}, "notes": ["At charge +1, it settled outside the places or the bonding that were searched, and the values are for where it went.", "At charge 0, in r²SCAN, the highest filled level lies over the conduction edge or within 0.6 eV of it, so in a larger cell the band may take its electrons.", "At charge 0, the program warns of unconfirmed_state in relaxed HSE06.", "At charge −1, in r²SCAN, the highest filled level lies over the conduction edge or within 0.3 eV of it, so in a larger cell the band may take its electrons.", "At charge −1, a start whose charge was trapped further off, and so doesn't count as this defect's, lay 0.3 eV lower in the search.", "At charge −1, a start in which the vacancy or its H went to another place or bonding lay 0.7 eV lower in the search."], "note_on_the_runs": "A run of rough relaxations has up to four, with the time of all and the steps of the longest.", "run_times": ["rough r²SCAN relaxations of a search, in our DFT code, 16 runs (162 atoms): 36 to 259 s each on 8 vCPUs (AMD EPYC).", "relaxations with a learned potential, and not DFT, 2 runs (162 atoms): 6 to 8 s each on one shared H100.", "rough r²SCAN relaxations of a search, in our DFT code, 23 runs (162 atoms): 111 to 1,659 s each on 4 vCPUs (AMD EPYC, Intel Xeon).", "r²SCAN relaxation and single point, in our DFT code, 5 runs (162 atoms): 141 to 2,172 s each on 8 vCPUs (AMD EPYC, Intel Xeon).", "single points in HSE06, DD-PBE0, HISS, with the search for lower states, in our DFT code, 2 runs (162 atoms): 569 to 1,589 s each on 16 vCPUs (AMD EPYC, Intel Xeon).", "HSE06 relaxation and single point, in our DFT code, 2 runs (162 atoms): 965 to 2,795 s each on 16 vCPUs (Intel Xeon).", "r²SCAN force constants by finite differences, in our DFT code, 3 runs (162 atoms): 142 to 342 s each on 8 vCPUs (AMD EPYC, Intel Xeon).", "single points in HSE06, DD-PBE0, HISS, with the search for lower states, in our DFT code, 2 runs (162 atoms): 51 to 168 s each on one H100.", "HSE06 relaxation and single point, in our DFT code, 2 runs (162 atoms): 61 to 82 s each on one H100.", "the molecule O₂ in each method, in our DFT code (2 atoms): 46 s on one H200.", "the molecule H₂ in each method, in our DFT code (2 atoms): 46 s on one H200.", "single points in HSE06, DD-PBE0, HISS, with the search for lower states, in our DFT code (162 atoms): 43 s on one H200.", "HSE06 relaxation and single point, in our DFT code (162 atoms): 19 s on one H200.", "single points in r²SCAN, HSE06, DD-PBE0, HISS, with the search for lower states, in our DFT code (162 atoms): 98 s on one H200.", "single points in HSE06, with the search for lower states, in our DFT code (162 atoms): 36 s on one H200."]}